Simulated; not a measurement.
{"formula": "Hf6CrSb2", "space_group": "P-62m", "property": "Bader charges", "method": {"name": "r²SCAN, with Bader's analysis of the density", "program": "our DFT code", "known_error": "In our tests on over 100 crystals, our DFT code's and VASP's mean charges of an element differed by 0.01 e in the median, and by about 0.3 e at most, in perchlorates, where our DFT code's match a calculation with all the electrons."}, "notes": ["Sites are numbered by element in the order of the structure's list, and are given only where an element's atoms differ by 0.05 e or more.", "A Bader charge is not an oxidation state: in a salt it's usually smaller, and in an alloy it also counts how the atoms share the space.", "Our own script averages the atoms' charges, and gives any maximum of the density on a bond between two like atoms of a non-metal or metalloid to those atoms.", "Electrons between the atoms, as in an electride, count as an atom's unless the density has a maximum there.", "The values leave out spin–orbit coupling.", "The remaining notes are on the crystal's structure and ground state.", "r²SCAN puts the magnetic metals Cr, Fe and Co too low in energy beside many of their compounds, so one that has been made can seem unstable, most of all where that element is among its competing phases.", "r²SCAN can give a metal moments that are too large, or that the real one lacks, and can choose the wrong order."], "structure": {"cell": {"a": 7.677, "c": 3.71}, "sites": [["Hf", "3f", 0.3953, 0, 0], ["Hf", "3g", 0.757, 0, 0.5], ["Cr", "1a", 0, 0, 0], ["Sb", "2d", "1/3", "2/3", 0.5]], "relaxed_in": "r²SCAN", "starting_structure": "a calculated one from the Open Quantum Materials Database"}, "values": {"mean_charges_e": {"Hf": 0.9, "Cr": -1.71, "Sb": -1.84}, "charges_of_unlike_sites_e": {"Hf1": 0.97, "Hf2": 0.82}, "mean_basin_volumes_Å3": {"Hf": 18.1, "Cr": 21.0, "Sb": 30.0}}, "ground_state": {"method": "r²SCAN", "program": "our DFT code", "energy_above_hull_meV_per_atom": 24, "magnetic_order": "ferromagnetic"}, "run_times": {"this_property": ["Our DFT code, r²SCAN single point with Bader charges (9 atoms, 768 k-points, spin-polarised): 99 s on 16 vCPUs (AMD EPYC)."]}}